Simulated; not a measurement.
{"series": "Capture at the levels of Al_Ge–Al_Ge in germanium", "what_changes": "the charge", "about": "These values are gathered from the members' own records, and the series may have further members that aren't given here. A pair of members is compared in the methods that have both. The methods disagree on it if two put it in opposite orders, each by more than any stated margin, and it's otherwise too close to tell if one is within that margin. Signs are counted likewise. A percentage is null where the mean size is within the margin. Agreement between methods doesn't show that they're right.", "quantities": [{"quantity": "the level above the valence band, in eV", "methods_and_checks": ["DFT, in supercells of 120 to 224 sites, with the screened hybrid HSE06, r²SCAN with 1/ε∞ of exact exchange (DD-r²SCAN), the middle-range hybrid HISS and plain r²SCAN. Each has its own band edges and its own curves, along the line between the two charges' minima. A small v is a vacancy. HSE06's levels passed their lab check, missing 55 measured ones, mostly in Si, Ge and GaN, by 0.13 eV on average (10% of the gap), while HISS's and r²SCAN's failed it. HSE06's differences within a host missed by 0.14 eV, nearly their own mean size, its only three in oxides were about 0.4 eV too shallow, and no gate oxide or silicon nitride was checked."], "members": [{"member": "(0/-1)", "note": "Its own record has further notes. It's outside the gap in HSE06.", "HSE06": -0.01}, {"member": "(-1/-2)", "note": "Its own record has further notes.", "HSE06": 0.33, "DD-r²SCAN": 0.31, "HISS": 0.5}]}, {"quantity": "the mean of the two charges' relaxation energies, in eV", "methods_and_checks": ["DFT, in supercells of 120 to 224 sites, with the screened hybrid HSE06, r²SCAN with 1/ε∞ of exact exchange (DD-r²SCAN), the middle-range hybrid HISS and plain r²SCAN. Each has its own band edges and its own curves, along the line between the two charges' minima. A small v is a vacancy. These missed their lab check: 20 in HSE06, mostly in GaN, were too large by 0.17 eV on average (53% of their mean), as an offset and not a factor, though changes within a host were good to 28%."], "members": [{"member": "(0/-1)", "note": "Its own record has further notes."}, {"member": "(-1/-2)", "note": "Its own record has further notes. HSE06's and DD-r²SCAN's rest on an extended curve."}]}, {"quantity": "the classical barrier to capturing an electron, in eV, where the level is in the gap and the curves give one under 2.5", "methods_and_checks": ["DFT, in supercells of 120 to 224 sites, with the screened hybrid HSE06, r²SCAN with 1/ε∞ of exact exchange (DD-r²SCAN), the middle-range hybrid HISS and plain r²SCAN. Each has its own band edges and its own curves, along the line between the two charges' minima. A small v is a vacancy. These missed their lab check: half of 16 in HSE06 were 0.12 to 2.3 eV where the measured activation energy is under 0.09, so a high one doesn't show that the real capture is slow."], "members": [{"member": "(0/-1)", "note": "Its own record has further notes. HISS's rests on an extended curve."}, {"member": "(-1/-2)", "note": "Its own record has further notes.", "DD-r²SCAN": 0.08}]}, {"quantity": "the classical barrier to capturing a hole, in eV, where the level is in the gap and the curves give one under 2.5", "methods_and_checks": ["DFT, in supercells of 120 to 224 sites, with the screened hybrid HSE06, r²SCAN with 1/ε∞ of exact exchange (DD-r²SCAN), the middle-range hybrid HISS and plain r²SCAN. Each has its own band edges and its own curves, along the line between the two charges' minima. A small v is a vacancy. These missed their lab check: half of 16 in HSE06 were 0.12 to 2.3 eV where the measured activation energy is under 0.09, so a high one doesn't show that the real capture is slow."], "members": [{"member": "(0/-1)", "note": "Its own record has further notes.", "HISS": 0.02}, {"member": "(-1/-2)", "note": "Its own record has further notes. HSE06's and HISS's rest on an extended curve."}]}]}